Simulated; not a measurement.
{"formula": "Sr2CdAs2", "space_group": "Cmc2_1", "property": "Seebeck coefficient against doping and temperature", "of": {"carriers": "holes"}, "method": {"name": "Boltzmann equation at a constant relaxation time, on HSE06's bands with spin–orbit coupling, as our own script fitted them to its levels and r²SCAN's", "program": "The DFT code and BoltzTraP2 26.3.1", "known_error": "In our tests on 16 doped crystals with gaps under 1 eV in r²SCAN, it missed 66 measured coefficients by 20 μV/K in the median, and nine in ten by under 70. Our checks add no k-points between the lines that a note describes, so a value can occasionally be off by several times what they show, above all where many bands cross near an edge, as in a supercell."}, "notes": ["Each mass is that of one parabolic band with as many holes and the same conductivity or Seebeck coefficient.", "The values without an axis are for grains of all orientations side by side.", "While one sign of carrier conducts, the coefficient depends on how the relaxation time changes with energy, and not on its length. The second set of values has scattering in proportion to the density of states, which in doped crystals missed measurements by more, nearly always falling short, and sometimes had the wrong sign.", "Doping only moves the Fermi level in the static crystal's bands, which is crude at 10²¹ per cm³. Phonon drag and polarons are left out, and whether the crystal can be so doped or so heated isn't calculated."], "caution": "The crystal's structure or ground state is in some doubt; see the notes after the results.", "structure": {"cell": {"a": 4.446, "b": 16.887, "c": 7.595}, "sites": [["Sr", "4a", 0, 0.0344, 0], ["Sr", "4a", 0, 0.203, 0.3416], ["Cd", "4a", 0, 0.4044, 0.1565], ["As", "4a", 0, 0.1752, 0.7485], ["As", "4a", 0, 0.437, 0.7938]], "relaxed_in": "r²SCAN+rVV10", "starting_structure": "a measured one from the Crystallography Open Database"}, "values": {"net_doping_per_cm3": [1e+18, 1e+19, 1e+20, 1e+21], "seebeck_coefficient_microvolt_per_K": {"300 K": [410, 225, 98, 37], "600 K": [540, 346, 178, 72], "900 K": [619, 424, 240, 103]}, "seebeck_coefficient_with_scattering_by_density_of_states_microvolt_per_K": {"300 K": [331, 149, 36, 2], "600 K": [443, 250, 88, 13], "900 K": [504, 319, 139, 28]}, "seebeck_coefficient_by_axis_microvolt_per_K": {"a": {"300 K": [401, 215, 89, 36], "600 K": [529, 335, 171, 72], "900 K": [612, 416, 234, 104]}, "b": {"300 K": [421, 236, 102, 36], "600 K": [545, 350, 177, 70], "900 K": [618, 422, 236, 101]}, "c": {"300 K": [440, 255, 119, 39], "600 K": [578, 382, 207, 74], "900 K": [647, 452, 262, 101]}}, "conductivity_over_relaxation_time_1e18_per_ohm_m_s": {"300 K": [0.06, 0.57, 4.5, 28], "600 K": [0.046, 0.46, 4.0, 27], "900 K": [0.038, 0.38, 3.5, 25]}, "conductivity_over_relaxation_time_by_axis_1e18_per_ohm_m_s": {"a": {"300 K": [0.12, 1.1, 7.5, 44], "600 K": [0.081, 0.79, 6.6, 42], "900 K": [0.063, 0.62, 5.7, 40]}, "b": {"300 K": [0.045, 0.43, 3.8, 21], "600 K": [0.037, 0.37, 3.4, 21], "900 K": [0.031, 0.3, 2.8, 20]}, "c": {"300 K": [0.021, 0.2, 2.1, 20], "600 K": [0.021, 0.21, 2.1, 18], "900 K": [0.02, 0.2, 2.0, 17]}}, "undoped_seebeck_coefficient_microvolt_per_K": {"600 K": -605, "900 K": -427}, "undoped_seebeck_coefficient_with_scattering_by_density_of_states_microvolt_per_K": {"600 K": -988, "900 K": -669}, "undoped_seebeck_coefficient_by_axis_microvolt_per_K": {"a": {"600 K": -251, "900 K": -208}, "b": {"600 K": -717, "900 K": -491}, "c": {"600 K": -866, "900 K": -584}}, "undoped_conductivity_over_relaxation_time_1e18_per_ohm_m_s": {"600 K": 2.6e-05, "900 K": 0.0024}, "undoped_conductivity_over_relaxation_time_by_axis_1e18_per_ohm_m_s": {"a": {"600 K": 2.7e-05, "900 K": 0.0024}, "b": {"600 K": 2.8e-05, "900 K": 0.0024}, "c": {"600 K": 2.5e-05, "900 K": 0.0023}}, "undoped_carriers_of_each_sign_per_cm3": {"600 K": 120000000000000.0, "900 K": 1.2e+16}, "fermi_level_below_the_valence_band_top_eV": {"300 K": [-0.06, 0.01, 0.12, 0.34], "600 K": [-0.18, -0.06, 0.08, 0.32], "900 K": [-0.35, -0.17, 0.03, 0.3]}, "conductivity_mass_in_electron_masses": {"300 K": [0.47, 0.49, 0.63, 1.0], "600 K": [0.61, 0.62, 0.7, 1.0], "900 K": [0.74, 0.75, 0.81, 1.1]}, "seebeck_mass_in_electron_masses": {"300 K": [0.52, 0.55, 0.75, 1.2], "600 K": [0.72, 0.74, 0.86, 1.2], "900 K": [0.89, 0.9, 0.97, 1.2]}, "highest_power_factor_over_relaxation_time_1e10_W_per_m_K2_s": {"300 K": 4.6, "600 K": 15, "900 K": 28}, "doping_at_that_power_factor_per_cm3": {"300 K": 3e+20, "600 K": 4e+20, "900 K": 6e+20}, "seebeck_coefficient_at_that_power_factor_microvolt_per_K": {"300 K": 60, "600 K": 106, "900 K": 130}, "with_a_coefficient_of_at_least_100_microvolt_per_K": {"highest_power_factor_over_relaxation_time_1e10_W_per_m_K2_s": {"300 K": 4.3}, "doping_at_that_power_factor_per_cm3": {"300 K": 9e+19}, "seebeck_coefficient_at_that_power_factor_microvolt_per_K": {"300 K": 101}}, "gap_of_these_bands_eV": 1.19}, "ground_state": {"method": "r²SCAN+rVV10", "program": "dft", "energy_above_hull_meV_per_atom": 0, "magnetic_order": "none"}, "notes_on_the_results": {"notes": ["The bands are r²SCAN's, corrected by a fit to HSE06's own levels at 42 k-points. Near the edges the fit misses a point that is left out of it by about 5 meV, on average.", "The bands have a gap of 1.19 eV, against a gap of 0.97 eV in r²SCAN with spin–orbit coupling.", "Within 0.3 eV of their top, the valence bands have maxima at Γ (one valley) and at Γ (one valley, 0.10 eV lower).", "The sums count the calculated bands' states within 1.2 eV of the band edges, with BoltzTraP2's limit on the Fermi function's argument (fd._FD_XMAX) set to 60. For the second set, our script finds the mean squared velocity at each energy in bins of 0.005 meV, on up to eight randomly shifted k-meshes.", "BoltzTraP2 interpolated the bands from 298 k-points that symmetry leaves distinct, and misses further points near the edges by about 3 meV. The crystal's lattice planes lie up to 8.4 Å apart, so each k-point near a band edge was put on a line of 16 across the zone, at right angles to those planes. As a check, the sums were repeated with lines of half as many, and with a Fourier series that is smoother from one line to the next, each time with other random shifts. That changes the given tables of Seebeck coefficients and conductivities by 1% or less, with a coefficient's size taken as at least 86 μV/K and at most 500.", "At 900 K and light doping, the undoped crystal's own electrons and holes shrink the second set's values. Those values then hang on the gap.", "The undoped values hang on the gap, and the coefficient above all on the assumption that electrons and holes have the same relaxation time. At 600 and 900 K they hold only for a perfect crystal, since a real one's defects can outnumber so few carriers. At 300 K so few carriers cross the gap that they aren't given.", "The highest power factor is sought among the dopings of 10¹⁷ to 10²¹ per cm³ that give the coefficient the carriers' own sign, and leave the Fermi level within 0.5 eV of the gap. At 300 K its coefficient is under 100 μV/K in size, so the carriers' own conduction of heat would leave a poor thermoelectric.", "The remaining notes are on the crystal's structure and ground state.", "At its size, the gap in r²SCAN+rVV10 is typically 20 to 40% too narrow, by our tests, and can be under half the real one."]}, "run_times": {"this_property": ["r²SCAN single point, 2 runs (10 atoms): 18 s (45 k-points) and 40 s (160 k-points) on 4 vCPUs (Intel Xeon).", "r²SCAN single point with band energies, 2 runs (10 atoms, 45 k-points): 19 s (bands at 4 k-points) and 31 s (bands at 62 k-points) on 4 vCPUs.", "r²SCAN+SOC single point with band energies, 6 runs (10 atoms, 45 k-points): from 8 s (bands at 4 k-points) to 31 s (bands at 37 k-points) on 16 vCPUs, summing to 2.0 min.", "Gaussian-process model of a hybrid's correction to the bands, 3 runs: 2 s each on 4 vCPUs (AMD EPYC), summing to 6 s.", "HSE06+SOC single point with band energies, 5 runs (10 atoms, 36 k-points, bands at 6 k-points, light settings): 88 s to 5.0 min each on 32 vCPUs, summing to 14 min.", "r²SCAN+SOC single point with band energies, 2 runs (10 atoms, 45 k-points, bands at 100 k-points): 2.3 to 2.4 min each on 16 vCPUs (Intel Xeon).", "BoltzTraP2, band interpolation and Boltzmann transport, 3 runs (10 atoms, 18 bands): from 25 s to 41 s (both of those: 298 irreducible k-points) on 4 vCPUs (AMD EPYC), summing to 97 s.", "BoltzTraP2, band interpolation and search for valleys (10 atoms, 18 bands, 104 irreducible k-points): 10 s on 4 vCPUs (AMD EPYC).", "Together these used 9.5 vCPU-hours."]}}